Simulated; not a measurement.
{"material": "R-3m PtCoO₂(01-12) on Immm Nb₃B₄(011)", "family": "joints between two conductors", "design": {"substrate": "Nb3B4", "film": "PtCoO2", "fit": 1}, "method": "One abrupt interface between two stoichiometric slabs in vacuum, at 0 K, with the film strained to the substrate. Indices are on the axes of each space group's standard setting. Each crystal was relaxed beforehand in r²SCAN+rVV10 in VASP. The learned potential PET-MAD ranked its faces and endings, and with D3 chose the arrangement, and but for magnetic metals and some other magnets set the film's thinning and inner displacements and each slab's far face, which DFT holds as they are. r²SCAN+rVV10 in our DFT code (PAW, 480 eV, dipole correction) relaxed up to 6 Å on each side of the interface, and the same atoms of each slab alone, for up to three pairs of endings. The values are those of the pair with the highest work of separation less the cost of its two cuts, which is the potential's less what the bare slabs gain in DFT.", "check_against_measurements": {"summary": "The works were compared with published values for 30 pairs. The 6 pairs of solid elements, whose values rest on estimated surface energies, were 0.27 J/m² off (root mean square), but the 24 of a metal on a carbide, nitride or boride, mostly measured as liquid drops and then raised by 28% (the median by which the solid metals' calculated surface energies exceed their liquids' measured surface tensions), were 1.3 J/m² too high on average, and their differences hardly beat predicting none (1.15 against 1.26 J/m²). The work functions of 41 faces, nearly all of elements, were 0.31 eV off, and 0.11 eV too low on average. Works between other compounds, and the distance, are unchecked. About a fifth of the library was added after this comparison: most of its magnets, ordered alloys and semimetals, every crystal of over 24 atoms, and those with Pr, Nd or a noble gas.", "properties": {"work of separation": {"bar": "missed, with an error in a change of 1.18 J/m², against a bar of 0.45 and 1.44 for predicting no change", "least_change_taken_as_resolved": "1.45 J/m²"}, "contact potential": {"bar": "missed, with an error in a change of 0.41 eV, against a bar of 0.30 and 0.82 for predicting no change", "least_change_taken_as_resolved": "0.45 eV"}}}, "warnings": ["Nothing tests how far the two crystals would react in time, or whether this interface could be grown. Other faces, endings or oxygen contents can give very different values."], "substrate": {"formula": "Nb3B4", "space_group": "Immm", "lattice_lengths_A": [3.141, 3.298, 14.069], "face": "(011)", "cells_in_the_ending": 1, "outer_planes_before_relaxing": "Nb, Nb at 0.6 Å, Nb at 1.2 Å, B₂ at 1.9 Å", "on_the_relaxed_bare_face": "each element's outermost atom lies at a depth of 0.0 Å for Nb and 1.7 Å for B", "bare_work_function_eV": 4.16}, "film": {"formula": "PtCoO2", "space_group": "R-3m", "lattice_lengths_A": [2.815, 2.815, 17.819], "face": "(01-12)", "cells_in_the_ending": 1, "outer_planes_before_relaxing": "O, PtCo at 0.5 Å, O at 1.1 Å, O at 2.4 Å", "on_the_relaxed_bare_face": "each element's outermost atom lies at a depth of 0.0 Å for O, 0.5 Å for Co and 0.5 Å for Pt", "note": "The lattice lengths are the unstrained crystal's, and the bare levels the strained film's.", "bare_work_function_eV": 4.87}, "fit": "5 cells of PtCoO₂(01-12) on 4 of Nb₃B₄(011), with [01-1-1] along [100], in 90.8 Å² and 212 atoms; the film is strained by +2.7% and +2.0% in the plane and −1.6% along its normal", "values": {"work_of_separation_J_per_m2": 3.74, "shortest_distance_across_A": 2.0, "contact_potential_eV": 0.71}, "standard_errors": {}, "definitions": {"work_of_separation_J_per_m2": "The energy to part the interface into two relaxed slabs, with the film still strained.", "shortest_distance_across_A": "The shortest distance between an atom of the substrate and one of the film.", "contact_potential_eV": "The film's work function less the substrate's, on the bare faces that join."}, "search": ["the learned potential PET-MAD, with D3's dispersion, relaxed 30 placings of 3 pairs of endings, and has a work of separation of 4.22 J/m² for this one", "Nb₃B₄ ends, before relaxing and in one cell of its face, in Nb, Nb at 0.6 Å, Nb at 1.2 Å, B₂ at 1.9 Å", "PtCoO₂ ends, before relaxing and in one cell of its face, in O, PtCo at 0.5 Å, O at 1.1 Å, O at 2.4 Å"], "other_endings": ["in the same DFT with Nb₃B₄ ending in B₂, Nb at 0.8 Å, Nb at 1.4 Å, Nb at 2.0 Å, which ranks 0.33 J/m² behind: contact potential +0.44 eV and work of separation 3.49 J/m², with a bare work function of 4.43 eV for Nb₃B₄ and O–B nearest across (its joined cell's furthest atom, of B, moved 0.31 Å)"], "bonding": "shortest distance across 2.00 Å (O–Nb, the film's atom first); contacts within 1.17 times their covalent radii and 0.7 Å of both atoms' shortest: O–Nb 8.8 per nm² at 2.00–2.51 Å, Co–Nb 9.9 per nm² at 2.35–3.20 Å, Pt–Nb 12.1 per nm² at 2.42–3.36 Å", "structure": {"cell_A": [[-6.282, 0.0, 0.0], [0.0, -14.451, 0.0], [0.0, 0.0, 38.4]], "symbols": "B B B B Nb Nb Nb B B B B Nb Nb Nb B B B B Nb Nb Nb B B B B Nb Nb Nb B B B B Nb Nb Nb B B B B Nb Nb Nb B B B B Nb Nb Nb B B B B Nb Nb Nb B B B B Nb Nb Nb B B B B Nb Nb Nb B B B B Nb Nb Nb B B B B Nb Nb Nb B B B B Nb Nb Nb B B B B Nb Nb Nb B B B B Nb Nb Nb B B B B Nb Nb Nb O Co Pt O O Co Pt O O Co Pt O O Co Pt O O Co Pt O O Co Pt O O Co Pt O O Co Pt O O Co Pt O O Co Pt O O Co Pt O O Co Pt O O Co Pt O O Co Pt O O Co Pt O O Co Pt O O Co Pt O O Co Pt O O Co Pt O O Co Pt O O Co Pt O O Co Pt O O Co Pt O O Co Pt O O Co Pt O", "substrate_atoms": 112, "positions_from_the_learned_potential_A": [[-1.57, -6.24, 7.46], [-3.14, -5.39, 7.49], [-3.14, -3.7, 7.88], [-1.57, -2.87, 8.21], [-1.57, -0.22, 8.58], [-1.57, -4.94, 9.35], [-3.14, -2.42, 9.83], [-1.57, -7.17, 10.42], [-3.14, -6.23, 10.64], [-3.14, -4.45, 11.09], [-1.57, -3.51, 11.31], [-1.57, -1.02, 11.88], [-1.57, -5.72, 12.47], [-3.14, -3.19, 13.07], [-3.14, -0.69, 13.65], [-3.14, -6.98, 13.87], [-3.14, -5.22, 14.3], [-1.57, -4.29, 14.51], [-1.57, -1.78, 15.1], [-1.57, -6.48, 15.68], [-3.14, -3.92, 16.32], [-3.15, -1.45, 16.93], [-1.58, -0.52, 17.1], [-3.14, -5.97, 17.5], [-1.55, -5.06, 17.68], [-1.6, -2.48, 18.36], [-4.73, -7.2, 18.84], [-3.03, -4.73, 19.45], [-6.28, -13.47, 7.46], [-1.57, -12.62, 7.49], [-1.57, -10.93, 7.88], [-0.0, -10.1, 8.21], [-0.0, -7.44, 8.58], [-0.0, -12.17, 9.35], [-1.57, -9.64, 9.83], [-0.0, -14.39, 10.42], [-1.57, -13.46, 10.64], [-1.57, -11.67, 11.09], [-0.0, -10.74, 11.31], [-6.28, -8.24, 11.88], [0.0, -12.95, 12.47], [-1.57, -10.41, 13.07], [-1.57, -7.91, 13.65], [-1.57, -14.2, 13.87], [-1.57, -12.44, 14.28], [-6.28, -11.52, 14.49], [-6.28, -9.0, 15.11], [-6.28, -13.72, 15.67], [-1.57, -11.16, 16.27], [-1.57, -8.69, 16.9], [-0.02, -7.74, 17.1], [-1.57, -13.22, 17.44], [-0.0, -12.31, 17.63], [-6.27, -9.66, 18.48], [-3.14, -14.39, 18.87], [-1.55, -11.92, 19.32], [-4.71, -6.24, 7.46], [-6.28, -5.39, 7.49], [-0.0, -3.7, 7.88], [-4.71, -2.87, 8.21], [-4.71, -0.22, 8.58], [-4.71, -4.94, 9.35], [-0.0, -2.42, 9.83], [-4.71, -7.17, 10.42], [-0.0, -6.23, 10.64], [-0.0, -4.45, 11.09], [-4.71, -3.51, 11.31], [-4.71, -1.02, 11.88], [-4.71, -5.72, 12.47], [-0.0, -3.19, 13.07], [-6.28, -0.69, 13.65], [0.0, -6.98, 13.87], [-6.28, -5.22, 14.29], [-4.71, -4.29, 14.51], [-4.71, -1.78, 15.11], [-4.71, -6.48, 15.69], [-6.27, -3.93, 16.32], [-0.0, -1.46, 16.92], [-4.71, -0.54, 17.12], [-0.0, -5.99, 17.48], [-4.68, -5.04, 17.73], [-4.73, -2.52, 18.41], [-1.62, -7.2, 18.8], [-6.26, -4.71, 19.38], [-3.14, -13.47, 7.46], [-4.71, -12.62, 7.49], [-4.71, -10.93, 7.88], [-3.14, -10.1, 8.21], [-3.14, -7.44, 8.58], [-3.14, -12.17, 9.35], [-4.71, -9.64, 9.83], [-3.14, -14.39, 10.42], [-4.71, -13.46, 10.64], [-4.71, -11.67, 11.09], [-3.14, -10.74, 11.31], [-3.14, -8.24, 11.88], [-3.14, -12.95, 12.47], [-4.71, -10.41, 13.07], [-4.71, -7.91, 13.65], [-4.71, -14.2, 13.87], [-4.71, -12.45, 14.28], [-3.14, -11.52, 14.5], [-3.14, -9.0, 15.1], [-3.14, -13.72, 15.67], [-4.71, -11.16, 16.27], [-4.71, -8.69, 16.92], [-3.15, -7.75, 17.11], [-4.7, -13.23, 17.43], [-3.12, -12.31, 17.64], [-3.11, -9.76, 18.35], [-6.27, -14.41, 18.83], [-4.73, -11.9, 19.27], [-0.51, -0.23, 30.94], [-1.61, -13.23, 30.48], [-4.89, -0.23, 30.44], [-2.87, -0.23, 30.09], [-1.25, -13.24, 28.68], [-2.41, -0.23, 28.23], [-5.55, -13.24, 28.18], [-3.57, -13.23, 27.74], [-1.92, -0.23, 26.41], [-3.08, -13.24, 25.92], [-6.23, -0.23, 25.92], [-4.25, -0.24, 25.43], [-2.63, -13.27, 24.1], [-3.8, -0.26, 23.6], [-0.64, -13.35, 23.71], [-4.97, -13.27, 23.24], [-3.32, -0.26, 21.68], [-4.46, -13.26, 21.32], [-1.37, -0.25, 21.18], [-5.66, -0.2, 20.77], [-0.51, -3.12, 30.94], [-1.61, -1.67, 30.48], [-4.89, -3.12, 30.44], [-2.87, -3.12, 30.09], [-1.25, -1.67, 28.68], [-2.41, -3.12, 28.23], [-5.55, -1.67, 28.18], [-3.57, -1.67, 27.74], [-1.92, -3.12, 26.41], [-3.08, -1.68, 25.92], [-6.23, -3.12, 25.92], [-4.25, -3.11, 25.42], [-2.61, -1.69, 24.07], [-3.8, -3.12, 23.59], [-0.64, -1.72, 23.58], [-4.97, -1.7, 23.08], [-3.31, -3.09, 21.67], [-4.45, -1.64, 21.09], [-1.34, -3.08, 21.17], [-5.6, -3.09, 20.59], [-0.51, -6.01, 30.94], [-1.61, -4.56, 30.48], [-4.89, -6.01, 30.44], [-2.87, -6.01, 30.09], [-1.25, -4.56, 28.68], [-2.41, -6.01, 28.23], [-5.55, -4.56, 28.18], [-3.57, -4.56, 27.74], [-1.92, -6.01, 26.41], [-3.08, -4.57, 25.92], [-6.23, -6.01, 25.92], [-4.25, -6.01, 25.44], [-2.62, -4.56, 24.08], [-3.8, -6.01, 23.63], [-0.65, -4.56, 23.64], [-4.98, -4.56, 23.22], [-3.31, -6.03, 21.76], [-4.5, -4.55, 21.31], [-1.32, -6.11, 21.33], [-5.61, -6.08, 20.82], [-0.51, -8.9, 30.94], [-1.61, -7.45, 30.48], [-4.89, -8.9, 30.44], [-2.87, -8.9, 30.09], [-1.25, -7.45, 28.68], [-2.41, -8.9, 28.23], [-5.55, -7.46, 28.18], [-3.57, -7.45, 27.74], [-1.92, -8.9, 26.41], [-3.08, -7.46, 25.92], [-6.23, -8.9, 25.92], [-4.24, -8.9, 25.42], [-2.61, -7.45, 24.08], [-3.77, -8.89, 23.6], [-0.63, -7.45, 23.61], [-4.95, -7.47, 23.16], [-3.26, -8.91, 21.66], [-4.4, -7.49, 21.22], [-1.35, -8.96, 20.94], [-5.58, -8.9, 20.4], [-0.51, -11.79, 30.94], [-1.61, -10.34, 30.48], [-4.89, -11.79, 30.44], [-2.87, -11.79, 30.09], [-1.25, -10.34, 28.68], [-2.41, -11.79, 28.23], [-5.55, -10.35, 28.18], [-3.57, -10.34, 27.74], [-1.92, -11.79, 26.41], [-3.08, -10.35, 25.92], [-6.23, -11.79, 25.92], [-4.25, -11.79, 25.46], [-2.61, -10.32, 24.1], [-3.82, -11.78, 23.65], [-0.61, -10.22, 23.69], [-4.95, -10.29, 23.17], [-3.33, -11.78, 21.86], [-4.42, -10.32, 21.21], [-1.32, -11.77, 21.69], [-5.64, -11.78, 21.04]], "relaxed_positions_A": [[-1.57, -6.24, 7.46], [-3.14, -5.39, 7.49], [-3.14, -3.7, 7.88], [-1.57, -2.87, 8.21], [-1.57, -0.22, 8.58], [-1.57, -4.94, 9.35], [-3.14, -2.42, 9.83], [-1.57, -7.17, 10.42], [-3.14, -6.23, 10.64], [-3.14, -4.45, 11.09], [-1.57, -3.51, 11.31], [-1.57, -1.02, 11.88], [-1.57, -5.72, 12.47], [-3.14, -3.19, 13.07], [-3.14, -0.69, 13.65], [-3.14, -6.98, 13.87], [-3.14, -5.22, 14.3], [-1.57, -4.28, 14.5], [-1.57, -1.78, 15.09], [-1.58, -6.47, 15.69], [-3.13, -3.91, 16.3], [-3.14, -1.44, 16.92], [-1.58, -0.51, 17.1], [-3.15, -5.98, 17.52], [-1.54, -5.02, 17.69], [-1.58, -2.53, 18.3], [-4.8, -7.2, 18.85], [-3.01, -4.7, 19.45], [-6.28, -13.47, 7.46], [-1.57, -12.62, 7.49], [-1.57, -10.93, 7.88], [-0.0, -10.1, 8.21], [-0.0, -7.44, 8.58], [-0.0, -12.17, 9.35], [-1.57, -9.64, 9.83], [0.0, -14.39, 10.42], [-1.57, -13.46, 10.64], [-1.57, -11.67, 11.09], [-0.0, -10.74, 11.31], [-6.28, -8.24, 11.88], [0.0, -12.95, 12.47], [-1.57, -10.41, 13.07], [-1.57, -7.91, 13.65], [-1.57, -14.2, 13.87], [-1.57, -12.45, 14.28], [-6.28, -11.51, 14.49], [-6.29, -9.01, 15.11], [-6.29, -13.7, 15.67], [-1.58, -11.14, 16.26], [-1.58, -8.67, 16.89], [-0.03, -7.72, 17.09], [-1.57, -13.21, 17.47], [-0.02, -12.28, 17.65], [-6.28, -9.7, 18.38], [-3.14, -14.35, 18.86], [-1.57, -11.88, 19.35], [-4.71, -6.24, 7.46], [-6.28, -5.39, 7.49], [-0.0, -3.7, 7.88], [-4.71, -2.87, 8.21], [-4.71, -0.22, 8.58], [-4.71, -4.94, 9.35], [-0.0, -2.42, 9.83], [-4.71, -7.17, 10.42], [-0.0, -6.23, 10.64], [-0.0, -4.45, 11.09], [-4.71, -3.51, 11.31], [-4.71, -1.02, 11.88], [-4.71, -5.72, 12.47], [0.0, -3.19, 13.07], [-6.28, -0.69, 13.65], [0.0, -6.98, 13.87], [-6.28, -5.22, 14.29], [-4.71, -4.28, 14.5], [-4.71, -1.78, 15.11], [-4.72, -6.47, 15.7], [-6.27, -3.92, 16.29], [0.0, -1.44, 16.9], [-4.71, -0.52, 17.11], [-0.01, -5.97, 17.48], [-4.67, -5.03, 17.72], [-4.72, -2.54, 18.36], [-1.61, -7.17, 18.81], [-6.23, -4.68, 19.39], [-3.14, -13.47, 7.46], [-4.71, -12.62, 7.49], [-4.71, -10.93, 7.88], [-3.14, -10.1, 8.21], [-3.14, -7.44, 8.58], [-3.14, -12.17, 9.35], [-4.71, -9.64, 9.83], [-3.14, -14.39, 10.42], [-4.71, -13.46, 10.64], [-4.71, -11.67, 11.09], [-3.14, -10.74, 11.31], [-3.14, -8.24, 11.88], [-3.14, -12.95, 12.47], [-4.71, -10.41, 13.07], [-4.71, -7.91, 13.65], [-4.71, -14.2, 13.87], [-4.71, -12.45, 14.28], [-3.14, -11.51, 14.49], [-3.15, -9.0, 15.1], [-3.15, -13.71, 15.68], [-4.72, -11.14, 16.26], [-4.71, -8.67, 16.91], [-3.16, -7.73, 17.13], [-4.71, -13.22, 17.44], [-3.12, -12.27, 17.64], [-3.12, -9.81, 18.31], [-6.26, -14.42, 18.85], [-4.74, -11.91, 19.27], [-0.44, -0.23, 30.98], [-1.53, -13.24, 30.53], [-4.81, -0.23, 30.48], [-2.8, -0.23, 30.14], [-1.17, -13.24, 28.73], [-2.34, -0.23, 28.28], [-5.47, -13.24, 28.23], [-3.5, -13.24, 27.78], [-1.85, -0.24, 26.45], [-3.01, -13.24, 25.97], [-6.15, -0.23, 25.97], [-4.18, -0.24, 25.48], [-2.56, -13.27, 24.15], [-3.73, -0.26, 23.64], [-0.56, -13.34, 23.76], [-4.9, -13.27, 23.26], [-3.27, -0.26, 21.75], [-4.37, -13.25, 21.34], [-1.32, -0.22, 21.25], [-5.62, -0.18, 20.78], [-0.44, -3.12, 30.98], [-1.53, -1.68, 30.53], [-4.81, -3.12, 30.48], [-2.8, -3.12, 30.14], [-1.17, -1.68, 28.73], [-2.34, -3.12, 28.28], [-5.47, -1.68, 28.23], [-3.5, -1.68, 27.78], [-1.85, -3.13, 26.45], [-3.01, -1.68, 25.97], [-6.15, -3.12, 25.97], [-4.18, -3.12, 25.47], [-2.55, -1.69, 24.12], [-3.73, -3.12, 23.63], [-0.58, -1.71, 23.62], [-4.9, -1.7, 23.12], [-3.27, -3.1, 21.73], [-4.41, -1.64, 21.13], [-1.29, -3.07, 21.22], [-5.57, -3.11, 20.66], [-0.44, -6.01, 30.98], [-1.53, -4.57, 30.53], [-4.81, -6.01, 30.48], [-2.8, -6.01, 30.14], [-1.17, -4.57, 28.73], [-2.34, -6.01, 28.28], [-5.47, -4.57, 28.23], [-3.5, -4.57, 27.78], [-1.85, -6.02, 26.45], [-3.01, -4.57, 25.97], [-6.15, -6.01, 25.97], [-4.18, -6.02, 25.49], [-2.55, -4.56, 24.14], [-3.72, -6.02, 23.66], [-0.57, -4.56, 23.71], [-4.9, -4.57, 23.26], [-3.23, -6.02, 21.83], [-4.44, -4.56, 21.32], [-1.25, -6.1, 21.39], [-5.55, -6.09, 20.82], [-0.44, -8.9, 30.98], [-1.53, -7.46, 30.53], [-4.81, -8.9, 30.48], [-2.8, -8.9, 30.14], [-1.17, -7.46, 28.73], [-2.34, -8.9, 28.28], [-5.47, -7.46, 28.23], [-3.5, -7.46, 27.78], [-1.85, -8.91, 26.45], [-3.01, -7.46, 25.97], [-6.15, -8.9, 25.97], [-4.18, -8.9, 25.47], [-2.53, -7.45, 24.13], [-3.69, -8.89, 23.63], [-0.55, -7.47, 23.66], [-4.88, -7.47, 23.17], [-3.17, -8.91, 21.7], [-4.3, -7.48, 21.23], [-1.25, -8.95, 20.96], [-5.51, -8.9, 20.37], [-0.44, -11.79, 30.98], [-1.53, -10.35, 30.53], [-4.81, -11.79, 30.48], [-2.8, -11.79, 30.14], [-1.17, -10.35, 28.73], [-2.34, -11.79, 28.28], [-5.47, -10.35, 28.23], [-3.5, -10.35, 27.78], [-1.85, -11.8, 26.45], [-3.01, -10.35, 25.97], [-6.15, -11.79, 25.97], [-4.18, -11.79, 25.51], [-2.53, -10.32, 24.15], [-3.74, -11.78, 23.69], [-0.53, -10.25, 23.74], [-4.88, -10.3, 23.21], [-3.24, -11.78, 21.92], [-4.33, -10.31, 21.23], [-1.22, -11.79, 21.74], [-5.55, -11.78, 21.1]], "largest_force_eV_per_A": 0.071}, "run_times": ["structure search with the learned potential PET-MAD and D3 (212 atoms): 612 s on 16 vCPUs (AMD EPYC).", "r²SCAN+rVV10 relaxation of a slab in our DFT code, 5 runs (100 to 212 atoms): 82 to 1,291 s each on 16 vCPUs (AMD EPYC).", "r²SCAN+rVV10 single point of a slab in our DFT code, 5 runs (100 to 212 atoms): 50 to 527 s each on 16 vCPUs (AMD EPYC)."]}